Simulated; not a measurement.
{"formula": "LiCdPaS4", "space_group": "Imma", "property": "electric field gradients and quadrupole couplings", "method": {"name": "r²SCAN", "program": "dft", "known_error": "In our tests on 74 crystals, 83 quadrupole couplings of various elements lay typically 10% from the measured ones, and within 25% four times in five, though small ones can be far off."}, "notes": ["The gradients are for atoms at rest. Vzz is the tensor's principal value of largest size. A coupling is the size of eQVzz/h, for the isotope's tabulated quadrupole moment Q (Stone, IAEA, INDC(NDS)-0833, 2021). A site's number counts its element's sites in the structure's order. The gradients are calculated with harder PAW data than usual, which can change the gradients at elements other than Pa by about a tenth.", "Spin–orbit coupling is left out, which can move the gradients at and beside Pa. In our tests it moved some heavy elements' by next to nothing, and Bi's in Bi₂Se₃ by over half.", "The remaining notes are on the crystal's structure and ground state.", "Few compounds of Pa have been made, so a missing competing phase is likelier than usual.", "The gap in r²SCAN is typically 20 to 30% too narrow, by our tests.", "With spin–orbit coupling a gap in r²SCAN is usually too narrow, so it needn't be nearer the real one than the gap without."], "structure": {"cell": {"a": 7.678, "b": 8.134, "c": 10.714}, "sites": [["Li", "4e", 0, 0.25, 0.6498], ["Cd", "4c", 0.25, 0.25, 0.25], ["Pa", "4a", 0, 0, 0], ["S", "8h", 0, 0.0217, 0.243], ["S", "8i", 0.2278, 0.25, 0.9866]], "relaxed_in": "r²SCAN", "starting_structure": "a calculated one from the Alexandria database"}, "values": {"sites": {"Li": {"Vzz_1e21_V_per_m2": -0.063, "asymmetry": 0.18, "isotope": "7Li", "quadrupole_coupling_size_MHz": 0.061, "highest_NQR_line_MHz": 0.031}, "Cd": {"Vzz_1e21_V_per_m2": 7.19, "asymmetry": 0.04}, "Pa": {"Vzz_1e21_V_per_m2": 22.8, "asymmetry": 0.3, "Vzz_axis": "along a"}, "S1": {"Vzz_1e21_V_per_m2": -3.9, "asymmetry": 0.45, "isotope": "33S", "quadrupole_coupling_size_MHz": 6.55, "highest_NQR_line_MHz": 3.38}, "S2": {"Vzz_1e21_V_per_m2": 1.25, "asymmetry": 0.59, "isotope": "33S", "quadrupole_coupling_size_MHz": 2.1, "highest_NQR_line_MHz": 1.11}}}, "ground_state": {"method": "r²SCAN", "program": "dft", "energy_above_hull_meV_per_atom": 31, "magnetic_order": "none"}, "run_times": {"this_property": ["r²SCAN single point with electric field gradients (14 atoms, 5×5×5 k-mesh, 800 eV cutoff): 2.4 min on 4 vCPUs (Intel Xeon)."]}}